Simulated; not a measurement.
{"formula": "CrO2", "space_group": "P4_2/mnm", "property": "band gap", "method": {"name": "HSE06, without phonons or spin–orbit coupling", "program": "dft"}, "notes": ["HSE06 exaggerates a metal's splitting of the spins, and can make a half-metal of one that really has no such gap, or no moments.", "The calculation keeps the crystal's symmetry, so it could miss a gap that needs orbitals or charges to order, or atoms to pair.", "The remaining notes are on the crystal's structure and ground state.", "r²SCAN+U can choose the wrong magnetic order, or give one to a crystal that really has none."], "caution": "Some of these results are doubtful; see the notes after them.", "structure": {"cell": {"a": 4.41, "c": 2.925}, "sites": [["Cr", "2a", 0, 0, 0], ["O", "4f", 0.3025, 0.3025, 0]], "relaxed_in": "r²SCAN+U (U = 1 eV on Cr)", "starting_structure": "a measured one from the Crystallography Open Database"}, "values": {"band_gap_eV": 0.0, "gap_of_one_spin_eV": 3.77, "sizes_of_the_largest_moments_within_atomic_spheres_μB": {"Cr": 1.87, "O": 0.13}}, "ground_state": {"method": "r²SCAN+U", "program": "dft", "energy_above_hull_meV_per_atom": 0, "band_gap_eV": 0.0, "magnetic_order": "ferromagnetic"}, "notes_on_the_results": {"notes": ["It is a half-metal in HSE06: the minority spin has a gap of 3.77 eV, with the Fermi level about 1.2 eV above the gap's lower edge.", "In r²SCAN+U it is a half-metal too.", "The remaining notes are on the crystal's structure and ground state.", "The crystal comes out as a metal with its U, which suits insulators: a U favours moments, and an order of charges or orbitals that would open a gap can be missed."], "on_the_method": {"known_error": "In our tests HSE06 and r²SCAN disagreed on which magnets are half-metals, as on Co₂MnSi and Co₂FeSi, and we have no test of one spin's gap against measurement."}}, "run_times": {"this_property": ["HSE06 single point with band energies, 2 runs (6 atoms, 250 k-points, bands at 7 k-points, spin-polarised): 50 to 97 s each on 16 vCPUs.", "PBEsol+U single point, 6 runs (6 atoms, 54 k-points, spin-polarised): 1 to 3 s each on 4 vCPUs (AMD EPYC), summing to 13 s.", "PBEsol+U search for the lowest filling of the orbitals (6 atoms, 54 k-points, spin-polarised, light settings): 8 s on 4 vCPUs (AMD EPYC).", "Together these used 41 vCPU-minutes."]}}